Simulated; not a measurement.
{"molecule": "OsO2Cl", "what": "The cross section and rate for the ionisation of chlorodioxoosmium by electrons, with its polarisability, in the gas", "formula": "ClO2Os", "about": "Each species is calculated as one molecule in vacuum, in its lowest form found. Molecules are chosen to fill series, and some have never been made.", "series": ["The ions of MO2Cl, in the gas", "The ions of OsOₙCl, in the gas", "The ions of OsO2Clₙ, in the gas"], "method": {"structure": "The lowest form found of the neutral, a doublet, from starts that the learned potential OrbMol-v2 proposed. It was relaxed in ωB97X-D3(BJ), in PySCF.", "cross_section": "The binary-encounter-Bethe (BEB) model of Kim and Rudd (Phys. Rev. A 50, 3954), a formula with no fitted constant, on the binding and kinetic energies of Hartree–Fock orbitals from PySCF 2.15.1. Those are in def2-TZVP. The level with the largest share (75%) of the orbital that ωB97X-D3(BJ)'s ion lacks is moved to ωB97M-V's vertical ionisation energy, as is any that lies above that, and the others keep Hartree–Fock's energies, which are often too deep. The rates depend strongly on those levels, so they're rougher than the peak. It's the total over all the ions that a collision gives, but leaves out excitation followed by autoionisation. Orbitals of like energies are listed together. Atoms beyond Ne have that basis uncontracted, and SBKJC core potentials, after Huo and Kim (Chem. Phys. Lett. 319, 576). Ionisation from those cores is left out.", "on_G₀W₀'s_levels": "The same sum, on ωB97X-D3(BJ)'s orbitals in that basis, with their binding energies from PySCF's G₀W₀ (density-fitted, by analytic continuation), and with no level moved. Each estimates a band of the photoelectron spectrum, without spin–orbit coupling, though beyond about 20 eV a real band often breaks up into satellites. Levels that DFT puts deeper than 40 eV only keep DFT's energies, and are marked so. A level's make-up is Löwdin's, in the free atoms' orbitals. Each spin has levels of its own, which only roughly stand for the ion's multiplets.", "dipole_and_polarisability": "ωB97M-V without its VV10 term, in PySCF, with all electrons in x2c-TZVPPall and diffuse functions. The polarisability is the electronic part alone, from the dipole in small static fields."}, "checks_against_measurements": ["On 1 measured peak cross section of a transition metal's compound, BEB on Hartree–Fock's levels is off by 0.30 Å² (2.0%), but that is too few to judge. BEB on G₀W₀'s levels is off by 9.7%.", "The rates, and the cross sections away from the peak, aren't checked.", "On 23 measured first photoelectron bands of transition metals' compounds (mostly closed shells), G₀W₀ is off by a mean of 0.25 eV (2.6%) and at most 0.7 eV, which passes the limit of 5% that was set beforehand. Their deeper levels aren't checked.", "On 16 measured polarisabilities (of hydrides, halides, three metallocenes and OsO4), ωB97M-V is off by a mean of 0.31 Å³ (3.6%), which passes the limit of 6% that was set beforehand, as do its trends. It had no case like this one, so this counts as unchecked."], "vertical_ionisation_energy_eV": {"ωB97M-V": 10.21, "PBE0-D3(BJ)": 10.11, "r²SCAN-D4": 9.88, "B2GP-PLYP-D3(BJ)": 9.74, "CCSD(T)": 9.88}, "Hartree–Fock_orbitals_[binding_eV,kinetic_eV,electrons]": [[11.6, 47.3, 1], [11.8, 56.6, 1, "moved to the ionisation energy"], [12.3, 48.0, 1], [13.4, 36.8, 1], [13.6, 30.9, 2], [14.0, 37.8, 2], [14.6, 48.9, 2], [14.7, 56.3, 1], [15.4, 56.2, 1], [16.4, 45.1, 1], [17.1, 46.7, 2], [18.6, 58.5, 4], [19.2, 62.4, 2], [30.5, 16.3, 2], [34.7, 81.4, 2], [36.6, 80.8, 1], [38.2, 84.1, 1], [64.2, 57.1, 1], [66.1, 56.2, 2], [67.9, 56.2, 3], [111.8, 42.8, 2], [562.0, 794.6, 4]], "BEB_cross_section_Å²": {"12 eV": 0.0909, "15 eV": 0.626, "20 eV": 2.41, "30 eV": 5.44, "50 eV": 8.25, "70 eV": 9.12, "100 eV": 9.25, "200 eV": 7.82, "500 eV": 4.83, "1000 eV": 2.99}, "its_peak": {"eV": 88, "Å²": 9.29}, "BEB_rate_coefficient_for_Maxwellian_electrons_m³_per_s": {"kT = 2 eV": {"value": 9.7e-17, "with_the_methods'_highest_and_lowest_ionisation_energies": [9.7e-17, 1.1e-16]}, "kT = 3 eV": {"value": 1e-15, "with_the_methods'_highest_and_lowest_ionisation_energies": [1e-15, 1.1e-15]}, "kT = 5 eV": {"value": 8.5e-15, "with_the_methods'_highest_and_lowest_ionisation_energies": [8.5e-15, 8.7e-15]}, "kT = 10 eV": {"value": 5.3e-14, "with_the_methods'_highest_and_lowest_ionisation_energies": [5.3e-14, 5.4e-14]}}, "on_G₀W₀'s_levels": {"G₀W₀_levels_[binding_eV,kinetic_eV,electrons,make-up]": [[10.1, 57.2, 1, "45% Os 5d, 28% O 2p"], [10.3, 46.6, 1, "62% Os 5d, 22% Os 6s"], [10.7, 47.2, 1, "61% Os 5d, 22% Os 6s"], [12.8, 33.4, 1, "67% Cl 3p, 30% O 2p"], [12.8, 43.1, 2, "56% Cl 3p, 44% O 2p"], [13.1, 53.2, 2, "64% O 2p, 34% Cl 3p"], [13.4, 38.4, 1, "57% Cl 3p, 41% O 2p"], [13.4, 49.6, 2, "58% O 2p, 34% Cl 3p"], [13.9, 47.9, 1, "50% O 2p, 30% Os 5d"], [14.8, 48.1, 1, "53% Os 5d, 30% O 2p"], [15.2, 54.0, 1, "55% O 2p, 44% Os 5d"], [15.5, 46.5, 2, "38% Cl 3p, 32% O 2p"], [15.6, 55.1, 1, "58% O 2p, 41% Os 5d"], [16.3, 58.0, 3, "50% O 2p, 35% Os 5d"], [16.7, 56.5, 1, "49% O 2p, 36% Os 5d"], [26.0, 16.6, 2, "90% Cl 3s"], [29.7, 85.4, 2, "86% O 2s"], [30.7, 80.3, 2, "77% O 2s"], [59.2, 57.1, 3, "99% Os 5p", "DFT's"], [60.8, 56.2, 3, "96% Os 5p", "DFT's"], [100.6, 43.6, 2, "97% Os 5s", "DFT's"], [525.3, 793.9, 4, "100% O 1s", "DFT's"]], "BEB_cross_section_Å²": {"12 eV": 0.228, "15 eV": 1.11, "20 eV": 3.49, "30 eV": 6.91, "50 eV": 9.98, "70 eV": 10.8, "100 eV": 10.9, "200 eV": 9.04, "500 eV": 5.52, "1000 eV": 3.4}, "its_peak": {"eV": 84, "Å²": 11.0}, "BEB_rate_coefficient_for_Maxwellian_electrons_m³_per_s": {"kT = 2 eV": 1.7e-16, "kT = 3 eV": 1.6e-15, "kT = 5 eV": 1.2e-14, "kT = 10 eV": 6.8e-14}, "agreement": "Its first level, at 10.05 eV, is 3% below ωB97M-V's vertical ionisation energy without its spin–orbit shift. Its peak is 18% above that on Hartree–Fock's levels, and its rate at kT = 3 eV is 58% above theirs."}, "in_ωB97M-V": {"dipole_moment_D": 0.97, "mean_polarisability_Å³": 8.37}, "atoms_in_ωB97X-D3(BJ)_Å": "Os 0.000 0.000 0.000; O 0.738 -1.045 -1.074; O -0.076 1.661 -0.164; Cl -0.958 -0.884 1.771", "run_times": ["ωB97X-D3(BJ) relaxations of a neutral species, with its vibrations, and its single points in four functionals and with spin–orbit coupling, and its ions at that structure, its Hartree–Fock orbitals and its dipole in small fields, in PySCF (4 atoms): 1,044 s on 4 vCPUs (AMD EPYC).", "ωB97X-D3(BJ) single points of a neutral and its cation, with the neutral's Hartree–Fock orbitals and G0W0 levels, in PySCF (4 atoms): 57 s on 4 vCPUs (AMD EPYC)."]}